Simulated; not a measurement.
{"formula": "NaFe(SO4)2", "space_group": "C2/m", "property": "refractive index and optical absorption", "method": {"name": "r²SCAN+U by independent particles, moved to HSE06's gap, without excitons, local fields, phonons or spin–orbit coupling", "program": "dft", "known_error": "We have no test on magnets, and in our tests on 54 other crystals with direct gaps over 1.2 eV, it missed the refractive index measured below the gap by 3% on average."}, "notes": ["In a magnet one shift for all transitions is crude, and those within an ion's own shell, which colour many such crystals, are missing.", "The onsets share the error of HSE06's gap. In our tests on 44 magnetic insulators of 3d metals, HSE06 missed the measured gap, mostly an edge of absorption, by 0.7 eV on average, and was usually too wide.", "The remaining notes are on the crystal's structure and ground state.", "In our tests on oxides, the gap in r²SCAN with a U missed measured ones by 0.5 eV on average, and was about as often too wide as too narrow.", "r²SCAN+U can choose the wrong magnetic order, or give one to a crystal that really has none."], "values": {"refractive_index_at_long_wavelengths": 1.71, "electronic_permittivity": 2.94, "refractive_index_at_589_nm": 1.76, "refractive_index_at_589_nm_by_polarisation": {"at 9° from c": 1.75, "at 7° from b": 1.76, "at 12° from a": 1.77}, "birefringence_at_long_wavelengths": 0.014, "birefringence_at_589_nm": 0.024, "abbe_number": 19, "onset_of_direct_absorption_at_1_per_μm_eV": 3.64, "onset_above_band_gap_eV": 0.14, "onset_of_direct_absorption_at_10_per_μm_eV": 3.87, "direct_absorption_at_589_nm_per_μm": 0, "efficiency_of_an_ideal_solar_cell_0.5_μm_thick_by_direct_absorption_percent": 0.8}, "structure": {"cell": {"a": 8.019, "b": 5.2, "c": 7.09, "beta": 91.52}, "sites": [["Na", "2a", 0, 0, 0], ["Fe", "2c", 0, 0, 0.5], ["S", "4i", 0.3601, 0, 0.723], ["O", "4i", 0.2406, 0, 0.5599], ["O", "4i", 0.2824, 0, 0.9036], ["O", "8j", 0.0313, 0.2672, 0.2947]], "relaxed_in": "r²SCAN+U (U = 2.5 eV on Fe)", "starting_structure": "a calculated one from the Materials Project"}, "ground_state": {"method": "r²SCAN+U", "program": "dft", "energy_above_hull_meV_per_atom": 0, "magnetic_order": "antiferromagnetic"}, "notes_on_the_results": {"notes": ["Every transition is moved up by 1.09 eV, which makes the least direct gap 3.50 eV, as in HSE06. That is also its band gap, to within 0.02 eV.", "The transition across r²SCAN+U's least direct gap is forbidden or nearly so: its Kane energy 2|p|²/m is under 0.01 eV. No transition at that point up to 3.0 eV higher has a mean Kane energy of 1 eV.", "The polarisations' onsets lie close together: their spread, from where one reaches 1 per μm to where all do, is 0.08 eV.", "Up to 11 eV, the mean ε₂, smoothed, has peaks of 2.2 at 4.1 eV, 1.6 at 5.2 eV, 1.2 at 6.8 eV and 0.61 at 7.7 eV."]}, "run_times": {"this_property": ["HSE06 single point with band energies (24 atoms, 30 k-points, bands at 6 k-points, spin-polarised): 50 s on 16 vCPUs (AMD EPYC).", "r²SCAN+U single point with independent-particle optics, 2 runs (24 atoms, 144 k-points, spin-polarised): 40 s (1 k-point for the optics, 44 empty bands) and 20 min (77 empty bands) on 16 vCPUs (AMD EPYC).", "Together these used 5.8 vCPU-hours."]}}